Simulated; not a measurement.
{"formula": "Hf0.257Zr0.743S2", "space_group": "P-3m1", "property": "random alloy", "of": {"alloy": "Hf1-xZrxS2", "x": 0.743}, "method": {"name": "r²SCAN+rVV10 on a special quasirandom cell of 105 atoms, at 0 K and without the entropy of mixing; the gap is HSE06's without spin–orbit coupling, self-consistent on one k-point, plus what a dense mesh adds in the end members, and with degenerate band edges averaged", "program": "The DFT code, and icet 4.0 for the arrangement", "known_error": "In our tests on 150 semiconductors to which it gave 1 to 4 eV, HSE06 missed the measured gap by 0.3 eV on average, and was up to about 1 eV too narrow in ionic ones; in 15 alloys, mostly of tetrahedral semiconductors, its bowing was 0.2 eV off on average."}, "notes": ["A point with no name holds a band edge of an end member, and in the alloy may lie on a valley's slope.", "The distances are means over each shared site's 6 nearest atoms.", "Our list of phases has no other structure of this formula, so none was compared.", "Coordinates of k are in the reciprocal axes of the conventional cell."], "values": {"band_gap_eV": 1.7, "band_gap_with_spin_orbit_eV": 1.7, "gap_type": "indirect", "valence_top_at": "near k = (0.07, 0.02, 0)", "conduction_bottom_at": "L", "least_direct_gap_at_the_points_calculated_eV": 2.45, "gaps_to_the_conduction_edge_at_other_points_eV": {"M": 1.85, "near k = (0, 0.29, 0.26)": 2.05}, "bowing_at_this_x_eV": 0.09, "end_members_gaps_in_this_structure_eV": {"HfS2": 1.85, "ZrS2": 1.67}, "mixing_energy_meV_per_atom": 0.4, "interaction_parameter_eV_per_shared_site": 0.007, "formation_energy_eV_per_atom": -1.798, "density_g_per_cm3": 4.33, "volume_Å3_per_atom": 22.72, "volume_above_vegards_law_percent": 0.0, "mean_nearest_neighbour_distances_Å": {"Hf–S": 2.54, "Zr–S": 2.56}}, "structure": {"cell": {"a": 3.663, "c": 5.867}, "sites": [[{"Hf": 0.257, "Zr": 0.743}, "1a", 0, 0, 0], ["S", "2d", "1/3", "2/3", 0.2457]], "relaxed_in": "r²SCAN+rVV10", "starting_structure": "one between the relaxed HfS2 and ZrS2, both begun in the structure of HfS2, which is a calculated one from the Materials Project"}, "ground_state": {"method": "r²SCAN+rVV10", "program": "dft", "energy_above_hull_meV_per_atom": 0}, "notes_on_the_results": {"notes": ["The structure is the supercell's average, in HfS2's symmetry, and the atoms lie up to 0.03 Å from its sites. A learned potential took the relaxation's first steps, and DFT finished it.", "The formation energy is relative to ω-Zr (lower in r²SCAN+rVV10 than its usual form), hcp Hf and orthorhombic S₈."]}, "run_times": {"this_property": ["r²SCAN+rVV10 single point, 5 runs (3 atoms): from 2 s (144 k-points) to 11 s (196 k-points, spin-polarised) on 4 vCPUs (AMD EPYC), summing to 26 s.", "r²SCAN+rVV10 relaxation, 4 runs (3 atoms): from 9 s (700 k-points, 5 steps) to 28 s (196 k-points, 9 steps) on 4 vCPUs (AMD EPYC), summing to 70 s.", "r²SCAN+rVV10 relaxation (105 atoms, 2×2×2 k-mesh, 6 steps): 15 min on 16 vCPUs (AMD EPYC).", "r²SCAN+rVV10 single point with band energies, 7 runs (3 atoms): from 2 s (196 k-points, bands at 12 k-points) to 4 s (196 k-points, bands at 119 k-points) on 4 vCPUs (AMD EPYC), summing to 20 s.", "r²SCAN+rVV10 single point with band energies (105 atoms, 1 k-point, bands at 19 k-points): 11 min on 16 vCPUs (AMD EPYC).", "r²SCAN+rVV10+SOC single point with band energies, 3 runs (3 atoms): from 8 s (144 k-points, bands at 11 k-points) to 10 s (35 k-points, bands at 7 k-points) on 4 vCPUs (AMD EPYC), summing to 26 s.", "The learned potential PET-MAD, first guess at the structure, which DFT may not use (3 atoms): 12 s on 4 vCPUs (AMD EPYC).", "The learned potential PET-MAD, relaxations of the shaken end members, with the choice of their supercell (105 atoms): 51 s on 4 vCPUs (AMD EPYC).", "HSE06 single point with band energies, 4 runs (3 atoms, bands at 7 k-points): from 16 s to 32 s (both of those: 35 k-points) on 16 vCPUs (AMD EPYC), summing to 1.8 min.", "icet and the learned potential PET-MAD, search for a special quasirandom structure, and its relaxation to start DFT from (105 atoms): 71 s on 4 vCPUs (AMD EPYC).", "HSE06 single point with unfolded bands (105 atoms, 1 k-point, bands at 6 k-points): 45 min on 32 vCPUs (Intel Xeon).", "Together these used 32 vCPU-hours.", "Of these, the runs added for a random alloy's supercell used 32 vCPU-hours.", "Its runs, timed or not, include those on its pure end members."]}}